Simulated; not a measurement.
{"formula": "KCdCoCl5", "space_group": "C2/c", "property": "Bader charges", "method": {"name": "r²SCAN+U+rVV10 (U = 2.3 eV on Co), with Bader's analysis of the density", "program": "our DFT code", "known_error": "In our tests on over 100 crystals, our DFT code's and VASP's mean charges of an element differed by 0.01 e in the median, and by about 0.3 e at most, in perchlorates, where our DFT code's match a calculation with all the electrons."}, "notes": ["Sites are numbered by element in the order of the structure's list, and are given only where an element's atoms differ by 0.05 e or more.", "A Bader charge is not an oxidation state: in a salt it's usually smaller, and in an alloy it also counts how the atoms share the space.", "Our own script averages the atoms' charges, and gives any maximum of the density on a bond between two like atoms of a non-metal or metalloid to those atoms.", "The remaining notes are on the crystal's structure and ground state.", "In our tests on five chlorides and bromides, the gap in r²SCAN with a U was up to 1.5 eV too narrow.", "r²SCAN+U+rVV10 can choose the wrong magnetic order, or give one to a crystal that really has none."], "structure": {"cell": {"a": 8.594, "b": 11.592, "c": 9.158, "beta": 112.08}, "sites": [["K", "4e", 0, 0.3516, 0.25], ["Cd", "4a", 0, 0, 0], ["Co", "4e", 0, 0.6844, 0.25], ["Cl", "4e", 0, 0.0873, 0.25], ["Cl", "8f", 0.1236, 0.2061, 0.6183], ["Cl", "8f", 0.1805, 0.4286, 0.9456]], "relaxed_in": "r²SCAN+U+rVV10 (U = 2.3 eV on Co)", "starting_structure": "a calculated one from the Alexandria database"}, "values": {"mean_charges_e": {"K": 0.88, "Cd": 1.24, "Co": 1.24, "Cl": -0.67}, "charges_of_unlike_sites_e": {"Cl1": -0.63, "Cl2": -0.67, "Cl3": -0.69}, "mean_basin_volumes_Å3": {"K": 21.5, "Cd": 16.0, "Co": 13.0, "Cl": 32.1}}, "ground_state": {"method": "r²SCAN+U+rVV10", "program": "our DFT code", "energy_above_hull_meV_per_atom": 41, "magnetic_order": "antiferromagnetic"}, "run_times": {"this_property": ["Our DFT code, r²SCAN+U+rVV10 single point with Bader charges (32 atoms, 48 k-points, spin-polarised): 2.5 min on 16 vCPUs (Intel Xeon)."]}}